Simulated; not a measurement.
{"formula": "AgSnSbS4", "space_group": "Imma", "property": "relaxed structure and formation energy", "method": {"name": "r²SCAN", "program": "dft", "known_error": "On compounds other than oxides and halides in our tests, it missed measured formation enthalpies by 0.06 eV per atom and volumes by 1.6% on average. Its competing phases and elements may have used any of our builds. Put on one zero, their energies agreed within 0.13 meV per atom in nine of ten, but about one magnetic run in fifty ended in another state."}, "notes": ["A learned potential took the relaxation's first steps, and DFT finished it. No distortion of lower symmetry was looked for, except any that an order of spins or orbitals brings, so the crystal may be unstable against one.", "The values with spin–orbit coupling rest on a further run, with no atom moved. All the others leave it out.", "The hull is built from a list of measured and predicted phases of these elements, in the same method. Most of those were relaxed by a learned potential and then loosely by DFT, which in a few left the potential's cell as it was.", "In our tests the cohesive energies of 22 transition metals missed by 0.4 eV per atom on average, and a compound carries its elements' errors in proportion.", "A label such as S1 counts that element's sites, in the structure's order.", "Our list of phases has no other structure of this formula, so none was compared.", "r²SCAN puts Cu's and Ag's filled d levels too high, so such a compound's gap is typically 0.6 to 1.1 eV too narrow, and can close."], "caution": "Some of these results are doubtful; see the notes after them.", "structure": {"cell": {"a": 7.741, "b": 7.839, "c": 11.047}, "sites": [["Ag", "4e", 0, 0.25, 0.6237], ["Sn", "4c", 0.25, 0.25, 0.25], ["Sb", "4a", 0, 0, 0], ["S", "8h", 0, 0.0237, 0.2504], ["S", "8i", 0.2458, 0.25, 0.0198]], "relaxed_in": "r²SCAN", "before_relaxation": {"source": "a calculated one from the Alexandria database", "space_group": "Imma", "cell": {"a": 7.833, "b": 7.894, "c": 11.083}, "sites": [["Ag", "4e", 0, 0.25, 0.6227], ["Sn", "4c", 0.25, 0.25, 0.25], ["Sb", "4a", 0, 0, 0], ["S", "8h", 0, 0.0237, 0.2509], ["S", "8i", 0.2441, 0.25, 0.0184]]}}, "values": {"formation_energy_eV_per_atom": -0.317, "energy_above_hull_meV_per_atom": 45, "cohesive_energy_eV_per_atom": 3.24, "band_gap_eV": 0.06, "gap_is_direct": false, "least_direct_gap_eV": 0.74, "density_g_per_cm3": 4.72, "volume_Å3_per_atom": 23.94, "magnetic_order": "none", "formation_energy_with_spin_orbit_eV_per_atom": -0.309, "band_gap_with_spin_orbit_eV": 0.06, "least_direct_gap_with_spin_orbit_eV": 0.74, "dimensions_of_bonding": 3, "is_polar": false, "nearest_neighbours_Å": {"Ag–S": 2.53, "Sn–S": 2.54, "Sb–S": 2.74}, "neighbours": {"Ag": "4 S (2 at 2.53 and 2 at 2.56 Å) [AgS₄ tetrahedron, angles 102 to 114°]", "Sn": "6 S (2 at 2.54 and 4 at 2.63 Å) [SnS₆ octahedron, angles 85 to 95°]", "Sb": "6 S (4 at 2.74 and 2 at 2.77 Å) [SbS₆ octahedron, angles 83 to 97°]", "S1": "1 Ag at 2.56 Å, 2 Sn at 2.63 Å and 1 Sb at 2.77 Å", "S2": "1 Ag at 2.53 Å, 1 Sn at 2.54 Å and 2 Sb at 2.74 Å"}, "shortest_distances_of_other_pairs_Å": {"Sn–Sn": 3.87, "Sn–Sb": 3.9, "Sb–Sb": 3.92}, "lowest_mixture_of_other_formulas": [{"formula": "AgSbS2", "space_group": "C2/c", "share_of_atoms": 0.571, "formation_energy_eV_per_atom": -0.264, "structure_is_from": "the Materials Project"}, {"formula": "SnS2", "space_group": "P-3m1", "share_of_atoms": 0.429, "formation_energy_eV_per_atom": -0.492, "structure_is_from": "the Materials Project"}], "energy_above_that_mixture_meV_per_atom": 45}, "notes_on_the_results": {"notes": ["With a gap as narrow as this crystal's, r²SCAN can put the wrong valley lowest, as it does in Ge.", "Through its 4 S, Ag shares corners with 6 Sn and 6 Sb. Through its 6 S, Sn shares edges with 2 Sn and 4 Sb, and corners with 6 Ag. Through its 6 S, Sb shares edges with 4 Sn and 2 Sb, and corners with 6 Ag.", "The formation energy is relative to fcc Ag, grey Sn, rhombohedral Sb and orthorhombic S₈.", "No lower state came from starting with parallel spins.", "The band gap is indirect, from the zone-boundary point k = (0, 0, 1) to Γ. The least direct gap lies at Γ. Here k is in the reciprocal axes of the conventional cell."]}, "run_times": {"relaxation_and_ground_state": ["The learned potential PET-MAD, first guess at the structure, which DFT may not use (14 atoms): 11 s on 4 vCPUs (AMD EPYC).", "r²SCAN single point, 3 runs (14 atoms): from 13 s (3×3×3 k-mesh, spin-polarised) to 13 s (72 k-points) on 4 vCPUs (AMD EPYC), summing to 39 s.", "r²SCAN single point, 3 runs (14 atoms): from 8 s (5×5×5 k-mesh, spin-polarised, light settings) to 14 s (300 k-points) on 16 vCPUs (AMD EPYC), summing to 30 s.", "r²SCAN relaxation, 2 runs (14 atoms): 10 s (4×4×4 k-mesh, 5 steps) and 11 s (5×5×5 k-mesh, 2 steps) on 16 vCPUs (AMD EPYC).", "r²SCAN single point with band energies (14 atoms, 5×5×5 k-mesh, bands at 102 k-points): 14 s on 16 vCPUs (AMD EPYC).", "r²SCAN single point with band energies (14 atoms, 5×5×5 k-mesh, bands at 9 k-points): 15 s on 4 vCPUs (AMD EPYC).", "r²SCAN+SOC single point with band energies (14 atoms, 72 k-points, bands at 12 k-points): 15 s on 16 vCPUs (AMD EPYC).", "Together these used 26 vCPU-minutes."]}}